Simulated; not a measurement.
{"subject": "Diffusion of one Zn adatom on Si(111), with one Cl on each top Si atom", "series": ["Adatoms on Si(111), with one Cl on each top Si atom, in which the adatom changes"], "substrate": "The cell has Cl₉H₉Si₅₄ and one adatom, in 11.53 × 11.53 Å at 120°, and is 26.1 Å high. The slab was cut from the bulk crystal, with 3 bilayers and an H-capped back. The lowest bilayer and its H are held. Its lattice constants are r²SCAN+rVV10's. The clean slab was relaxed in each semilocal method, also from one random shake, which found nothing lower by over 0.02 eV.", "method": {"r²SCAN+rVV10": "Plane-wave PAW in the DFT code, with a cutoff of 510 eV (the middle of a smooth one), 2 × 2 k-points centred on Γ, Gaussian smearing of 0.01 eV extrapolated to zero, and a dipole correction. Spin is collinear, with a free moment. Each site and saddle is converged to 0.03 eV/Å on DFT's own forces, and each saddle's DFT curvature along its path is negative or nearly zero, unless a doubt says otherwise. Forces had an SCF tolerance of 1e-6 eV an atom, which is looser than the default. Each energy had the default, and the program's search for lower electronic states.", "rev-vdW-DF2": "Converged in the same way in the same cell, with a cutoff of 510 eV. Its points began at r²SCAN+rVV10's, and it had no search of its own for other sites or paths.", "PBEsol": "Converged in the same way in the same cell, with a cutoff of 510 eV. Its points began at r²SCAN+rVV10's, and it had no search of its own for other sites or paths.", "HSE06+D3(BJ)": "Single points on r²SCAN+rVV10's structures, at 510 eV, with the search for lower electronic states. D3 has its published weights, under which its coefficients can jump along a path, so the barriers are HSE06's without it. Only each route's highest saddle was repeated.", "search": "The learned potential PET-MAD-S v1.6.0, corrected to this case's 11 r²SCAN+rVV10 points, proposed the structures. From 8 unlike places it found 4 sites and traced 3 paths between sites. Exchange with the surface's atoms isn't covered. Every energy here is DFT's, but which sites a saddle joins, and the stability of each point in other directions, rest on that corrected potential. Two uncorrected potentials also relaxed starts on and between the surface's caps. DFT tried 2 proposals of theirs, which gave no site under the lowest until then. Routes that stop at a minimum beneath the surface weren't sought.", "left_out": "The energies have no zero-point or thermal part, and no spin–orbit coupling. The cell is neutral, and the surface has no defects but those named."}, "known_errors": ["Against 87 measured barriers on flat faces, mostly of metals, r²SCAN+rVV10's median error is 26% (0.08 eV), more often too high than too low, which misses our mark of 20%. Between cases that share an adatom or a substrate and differ by over 0.1 eV, it has the right order in 169 of 186 pairs, with a mean error of 47% of the mean difference. The measurements have errors too, and those of different laboratories sometimes differ severalfold. Only 9 of them aren't on metals (Ge(001), Si(001), TiO2(110), graphene), and there the median error is 31% (0.09 eV), or 26% in PBEsol.", "Against 26 measured adsorption energies of metal atoms, nearly all on metals, r²SCAN+rVV10's median error is 26% (0.53 eV; always guessing the measured median gives 15%), and it binds too strongly in 21. That misses our mark of 10%.", "A harder search from other starts, begun on another potential, was made for 19 random cases of this sort (4 slower ones, on the less symmetric faces above all, had not ended, and may do worse). It changed 1 of 18 barriers by over 0.03 eV (+0.12 eV), and 3 more had a value in only one of the searches. Rearranged structures are only met by chance, and it met one over 0.1 eV below the usual search's lowest in 4 of those cases. In one its lowest site was 0.1 eV (3%) lower.", "Thicker or wider slabs of this sort weren't tried with an adatom."], "meanings": "An adsorption energy is from the clean slab and the free atom, and is negative where the atom binds. A barrier for hopping is the highest saddle on the lowest route that was found from the adatom's lowest site to a copy of it, less that site's energy. A structure counts as rearranged, and not as a site, if an atom of the slab has left its place, or if the adatom lies over 2 Å below where it would touch the slab from above (by covalent radii). The capping Cl isn't counted in that height, so a site may lie between the caps or under them. At a site no such Cl has come off the slab.", "doubts": ["Some of these results are doubtful; see the notes after them."], "energies_eV": {"barrier for hopping, in the easiest direction": {"r²SCAN+rVV10": 0.009, "rev-vdW-DF2": 0.007, "PBEsol": 0.007, "HSE06": 0.008}, "adsorption energy": {"r²SCAN+rVV10": -0.105, "rev-vdW-DF2": -0.102, "PBEsol": -0.048, "HSE06+D3(BJ)": -0.196}}, "agreement_between_methods": ["The barrier for hopping spans 0.002 eV among these 4 methods.", "The adsorption energy spans 0.148 eV among these 4 methods, or 131% of their mean size.", "They agree on the sign of each energy that more than one of them gives."], "beyond_DFT": "RPA single points on r²SCAN+rVV10's structures put the easiest hop's saddle +0.01 eV from the site. They take PBEsol's orbitals without spin, a cutoff of 570 eV, a screening cutoff of 300 eV and the same k-mesh, and their convergence in those wasn't tested.", "rates_per_second": {"about": "At 25, 100, 250 and 400 °C, for crossing one copy of that saddle from the site that its barrier counts from, by transition-state theory with no tunnelling or recrossing. The prefactors haven't been checked against measurements, and an error of 0.1 eV in a barrier changes a rate 49-fold at 25 °C and 5.6-fold at 400 °C.", "hopping, in the easiest direction": {"prefactor": "6.2e12, 7.8e12, 1.1e13, 1.4e13 (assumed to be kT/h, so these rates may be tenfold off or more)", "note": "The barrier is under 3 kT from 25 °C in r²SCAN+rVV10, rev-vdW-DF2, PBEsol and HSE06. The motion is then no longer by separate hops, and the rate is only a scale.", "r²SCAN+rVV10": "4.4e12, 5.9e12, 8.9e12, 1.2e13", "rev-vdW-DF2": "4.7e12, 6.3e12, 9.3e12, 1.2e13", "PBEsol": "4.7e12, 6.3e12, 9.3e12, 1.2e13", "HSE06": "4.6e12, 6.1e12, 9.1e12, 1.2e13", "fastest_over_slowest": "1.1, 1.1, 1, 1"}}, "routes_in_r²SCAN+rVV10": {"barrier for hopping, in the easiest direction": "Routes of this height span the whole plane. On the corrected potential one of them has 2 moves, of 2.2 and 2.2 Å, and advances by (3.8, 0.0) Å."}, "sites_and_saddles_in_r²SCAN+rVV10": {"lowest site": {"nearest_neighbours_A": "1 Cl at 3.75, 2 Cl at 3.76", "height_over_the_clean_slab's_outermost_atom_A": 3.04, "most_displaced_atom_of_the_slab": "Cl, by 0.01 Å", "adatom's_Bader_charge_e": 0.03, "adatom's_Hirshfeld_moment_muB": 0.0, "highest_filled_and_lowest_empty_level_at_the_sampled_k_points_from_the_vacuum_eV": {"r²SCAN+rVV10": [-5.98, -4.79], "HSE06+D3(BJ)": [-6.23, -4.68]}, "atoms_around_the_adatom_A": "Zn 0.00 0.00 0.00; Cl 0.00 2.20 -3.04; Cl 1.91 -1.12 -3.04; Cl -1.92 -1.12 -3.04; Cl 3.84 2.21 -3.04; Cl -3.85 2.21 -3.04; Cl 0.00 -4.45 -3.04"}, "saddle of the hop": {"energy_over_the_lowest_site_eV": 0.009, "nearest_neighbours_A": "1 Cl at 3.50, 1 Cl at 3.75", "height_over_the_clean_slab's_outermost_atom_A": 3.06, "most_displaced_atom_of_the_slab": "Cl, by 0.01 Å", "adatom's_Bader_charge_e": 0.03, "adatom's_Hirshfeld_moment_muB": 0.0, "highest_filled_and_lowest_empty_level_at_the_sampled_k_points_from_the_vacuum_eV": {"r²SCAN+rVV10": [-5.98, -4.8], "HSE06+D3(BJ)": [-6.22, -4.68]}, "adatom's_rough_share_of_the_motion_along_the_path": 1.0, "atoms_around_the_adatom_A": "Zn 0.00 0.00 0.00; Cl -0.91 1.41 -3.07; Cl 1.01 -1.92 -3.06; Cl 2.93 1.40 -3.06; Cl -2.82 -1.92 -3.06; Si -0.91 1.41 -5.13"}}, "clean_surface": {"band_edges_on_a_Γ_centred_3x3_mesh_from_the_vacuum_eV": {"r²SCAN+rVV10": [-5.93, -4.74], "HSE06+D3(BJ)": [-6.26, -4.64]}, "the_same_at_the_k_points_of_the_adatom's_runs,_which_can_miss_the_edges": {"r²SCAN+rVV10": [-5.93, -4.74], "HSE06+D3(BJ)": [-6.26, -4.64]}}, "free_atom": {"moment_muB": {"r²SCAN+rVV10": 0.0, "rev-vdW-DF2": 0.0, "PBEsol": 0.0, "HSE06+D3(BJ)": 0.0}}, "notes_on_the_results": {"doubts": ["A barrier this small isn't resolved, and says only that the surface is flat to within about 0.01 eV."]}, "run_times": ["r²SCAN+rVV10 relaxation of a clean slab (72 atoms): 63 s on 16 vCPUs (AMD EPYC).", "search for sites and paths on the learned potential PET-MAD-S v1.6.0 (73 atoms): 75 s on 8 vCPUs (AMD EPYC).", "r²SCAN+rVV10 single points that steer the search in the DFT code, 6 runs (73 atoms): 9 to 14 s each on one H100.", "search for sites and paths on the learned potential PET-MAD-S v1.6.0, corrected to the DFT points so far, 2 runs (73 atoms): 127 to 186 s each on 8 vCPUs (Intel Xeon).", "r²SCAN+rVV10 points that settle a minimum, and its search for lower states, in the DFT code, 4 runs (73 atoms): 23 to 35 s each on one H100.", "r²SCAN+rVV10 points that settle a saddle, and its search for lower states, in the DFT code (73 atoms): 50 s on one H100.", "search for sites between the caps, on the learned potential PET-MAD-S v1.6.0 (73 atoms): 52 s on 16 vCPUs (Intel Xeon).", "search for sites between the caps, on the learned potential PET-OMat-S v1.0.0 (73 atoms): 30 s on 16 vCPUs (AMD EPYC).", "r²SCAN+rVV10 single point of a clean slab, with the search for lower states, in the DFT code (72 atoms): 93 s on 16 vCPUs (AMD EPYC).", "r²SCAN+rVV10 states of a free atom in the DFT code (1 atoms): 29 s on 8 vCPUs (AMD EPYC).", "r²SCAN+rVV10 single point of a clean slab, for its band edges, in the DFT code (72 atoms): 9 s on one H200.", "r²SCAN+rVV10 single points for the adatom's vibrations in the DFT code, 2 runs (73 atoms): 14 to 16 s each on one H100.", "rev-vdW-DF2 relaxation of a clean slab, 2 runs (72 atoms): 29 to 135 s each on 16 vCPUs (AMD EPYC).", "rev-vdW-DF2 single point of a clean slab, with the search for lower states, in the DFT code (72 atoms): 70 s on 16 vCPUs (AMD EPYC).", "rev-vdW-DF2 states of a free atom in the DFT code (1 atoms): 20 s on 8 vCPUs (AMD EPYC).", "rev-vdW-DF2 points that settle a minimum, and its search for lower states, in the DFT code, 2 runs (73 atoms): 23 to 24 s each on one H100.", "rev-vdW-DF2 points that settle a saddle, and its search for lower states, in the DFT code (73 atoms): 32 s on one H100.", "PBEsol relaxation of a clean slab, 2 runs (72 atoms): 15 to 85 s each on 16 vCPUs (AMD EPYC).", "PBEsol single point of a clean slab, with the search for lower states, in the DFT code (72 atoms): 77 s on 16 vCPUs (AMD EPYC).", "PBEsol states of a free atom in the DFT code (1 atoms): 13 s on 8 vCPUs (AMD EPYC).", "PBEsol points that settle a minimum, and its search for lower states, in the DFT code, 2 runs (73 atoms): 18 to 23 s each on one H100.", "PBEsol points that settle a saddle, and its search for lower states, in the DFT code (73 atoms): 45 s on one H100.", "HSE06+D3(BJ) single point of a clean slab, with the search for lower states, in the DFT code (72 atoms): 25 s on one H200.", "HSE06+D3(BJ) states of a free atom in the DFT code (1 atoms): 50 s on 8 vCPUs (AMD EPYC).", "HSE06+D3(BJ) single point of a clean slab, for its band edges, in the DFT code (72 atoms): 11 s on one H200.", "HSE06+D3(BJ) single points, with the search for lower states, in the DFT code (73 atoms): 35 s on one H100.", "RPA single points on PBEsol's orbitals in the DFT code (73 atoms): 4,334 s on one H100."]}